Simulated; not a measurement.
{"formula": "Zr5Zn3", "space_group": "Cmmm", "property": "Bader charges", "method": {"name": "r²SCAN, with Bader's analysis of the density", "program": "our DFT code", "known_error": "In our tests on over 100 crystals, our DFT code's and VASP's mean charges of an element differed by 0.01 e in the median, and by about 0.3 e at most, in perchlorates, where our DFT code's match a calculation with all the electrons."}, "notes": ["Sites are numbered by element in the order of the structure's list, and are given only where an element's atoms differ by 0.05 e or more.", "A Bader charge is not an oxidation state: in a salt it's usually smaller, and in an alloy it also counts how the atoms share the space.", "Our own script averages the atoms' charges, and gives any maximum of the density on a bond between two like atoms of a non-metal or metalloid to those atoms.", "Electrons between the atoms, as in an electride, count as an atom's unless the density has a maximum there."], "caution": "The crystal's structure or ground state is in some doubt; see the notes after the results.", "values": {"mean_charges_e": {"Zr": 0.71, "Zn": -1.18}, "charges_of_unlike_sites_e": {"Zr1": 0.31, "Zr2": 0.71, "Zr3": 0.89, "Zn1": -1.09, "Zn2": -1.22}, "mean_basin_volumes_Å3": {"Zr": 18.6, "Zn": 21.3}}, "structure": {"cell": {"a": 7.634, "b": 9.058, "c": 4.544}, "sites": [["Zr", "2a", 0, 0, 0], ["Zr", "4e", 0.25, 0.25, 0], ["Zr", "4h", 0.2734, 0, 0.5], ["Zn", "2b", 0.5, 0, 0], ["Zn", "4j", 0, 0.2298, 0.5]], "relaxed_in": "r²SCAN", "starting_structure": "a calculated one from the Alexandria database"}, "ground_state": {"method": "r²SCAN", "program": "our DFT code", "energy_above_hull_meV_per_atom": 89, "magnetic_order": "none"}, "notes_on_the_results": {"notes": ["The remaining notes are on the crystal's structure and ground state.", "Another structure of this formula, one from Alexandria in space group P4/mmm, lies 76 meV per atom below the crystal."]}, "run_times": {"this_property": ["Our DFT code, r²SCAN single point with Bader charges (8 atoms, 588 k-points): 47 s on 4 vCPUs (Intel Xeon)."]}}